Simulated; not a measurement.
{"series": "Wet etching of Si–H at a corner of a ten-atom cage cut from silicon and capped with H, as on a (111) face, with 3 further water molecules", "what_changes": "the etchant", "about": "These values are gathered from the members' own records, and the series may have further members that aren't given here. A pair of members is compared in the methods that have both. The methods disagree on it if two put it in opposite orders, each by more than any stated margin, and it's otherwise too close to tell if one is within that margin. Signs are counted likewise. A percentage is null where the mean size is within the margin. Agreement between methods doesn't show that they're right.", "quantities": [{"quantity": "the free-energy barrier at 25 °C, in kJ/mol, as the largest rise from the separate reactants, their complex or an intermediate", "methods_and_checks": ["Each cluster is a free molecule, whose name gives the bond that breaks after a dash, or as atoms 1 and 2 of its SMILES, and one step's rate isn't a film's etch rate. The functionals' values are def2-TZVPD single points by PySCF 2.15.1, in SMD water unless another continuum is named, on B3LYP-D4's structures, which a learned potential proposed, and with B3LYP-D4's vibrations. Any CCSD(T) is Psi4 1.11's DLPNO, with MP2's correction to the basis limit and ωB97M-V's solvation. The separate reactants are the cluster alone, and the etchant with its waters, each at 1 mol/L but for water, which is pure. Every method's barrier is along the path whose top is the lowest found by ωB97M-V, though it may start from a minimum beside that path, and every method's highest free energy is on that same path, which needn't be the lowest by the other methods. These calculations missed their check against measurements. ωB97M-V's barriers are 13 kJ/mol (17%) off on average for molecules in water, and order 49 of 53 clearly different pairs rightly, but its differences are about as far off as the measured ones are large. Against films' etch rates it's 27 kJ/mol (30%) off for Si, Ge and their compounds, and 44 (54%) too low for metals' oxides. It orders only 24 of 35 clear pairs of films rightly, and wrongly makes nitride faster than silica in dilute HF, and Ge slower than Si in H₂O₂.", {"for": ["OH⁻", "H₃O⁺ (hydrolysis)", "water, helped by H₃PO₄", "water, helped by NH₃", "OH⁻ with N(CH₃)₄⁺"], "about": "Water's own path also runs in such a bath, so a barrier above water's doesn't mean that this etchant slows the step."}, {"for": ["H₃O⁺ (hydrolysis)"], "about": "H₃O⁺ has to stay beside the bond, and one of its own few waters attacks, so its barrier is probably higher than in a bath. "}, {"for": ["HF with H₃O⁺", "F⁻ with NH₄⁺", "HF₂⁻ with NH₄⁺", "OH⁻ with N(CH₃)₄⁺", "H₂O₂ with HF, as an oxidant", "H₂O₂ with F⁻, as an oxidant", "H₂O₂ with NH₃, as an oxidant", "H₂O₂ with HCl, as an oxidant", "peracetic acid with HF, as an oxidant", "H₂SO₅, as an oxidant"], "about": "The etchant's parts start together, and the cost of bringing them together from a dilute bath is left out."}, {"for": ["H₂O₂, as an oxidant", "HO₂⁻, as an oxidant", "peracetic acid, as an oxidant", "H₂O₂ with HF, as an oxidant", "H₂O₂ with F⁻, as an oxidant", "H₂O₂ with NH₃, as an oxidant", "H₂O₂ with HCl, as an oxidant", "peracetic acid with HF, as an oxidant", "H₂SO₅, as an oxidant"], "about": "In our oxidations by peroxides, ωB97M-V is on average 14 kJ/mol (about 12% of the barrier) above CCSD(T) at 100 highest saddles whose O–O is over 1.7 Å, by up to 49, but on average level with it at 292 shorter ones. So a barrier with a long O–O is probably too high, and its choice between two mechanisms with unlike O–O lengths is unreliable."}, {"for": ["H₂O₂, as an oxidant", "HO₂⁻, as an oxidant", "peracetic acid, as an oxidant", "H₂O₂ with HF, as an oxidant", "H₂O₂ with F⁻, as an oxidant", "H₂O₂ with NH₃, as an oxidant", "H₂O₂ with HCl, as an oxidant", "peracetic acid with HF, as an oxidant", "H₂SO₅, as an oxidant", "ClO⁻, as an oxidant"], "about": "The products' complex is the lowest oxidised form that was found, which may lie further steps beyond the last saddle."}, {"for": ["ClO⁻, as an oxidant"], "about": "The search sought only the transfer of the oxidant's O, and not of its Cl, which may be much faster."}], "members": [{"member": "water", "note": "Associative.", "ωB97M-V": 148.5, "PBE0-D3(BJ)": 135.1, "r²SCAN-D4": 125.1, "LC-ωPBE-D3(BJ)": 152.5, "ωB97M-V in C-PCM": 157.9}, {"member": "OH⁻", "note": "Associative.", "ωB97M-V": 98.5, "PBE0-D3(BJ)": 93.0, "r²SCAN-D4": 80.8, "LC-ωPBE-D3(BJ)": 107.8, "ωB97M-V in C-PCM": 90.7}, {"member": "H₃O⁺ (hydrolysis)", "note": "Direct.", "ωB97M-V": 188.9, "PBE0-D3(BJ)": 174.2, "r²SCAN-D4": 165.0, "LC-ωPBE-D3(BJ)": 192.1, "ωB97M-V in C-PCM": 197.2}, {"member": "HF", "note": "Direct.", "ωB97M-V": 127.8, "PBE0-D3(BJ)": 119.7, "r²SCAN-D4": 107.4, "LC-ωPBE-D3(BJ)": 136.5, "ωB97M-V in C-PCM": 135.3}, {"member": "F⁻", "note": "Associative.", "ωB97M-V": 137.5, "PBE0-D3(BJ)": 139.3, "r²SCAN-D4": 130.1, "LC-ωPBE-D3(BJ)": 147.8, "ωB97M-V in C-PCM": 141.2}, {"member": "HF₂⁻", "note": "Associative.", "ωB97M-V": 133.3, "PBE0-D3(BJ)": 127.5, "r²SCAN-D4": 114.2, "LC-ωPBE-D3(BJ)": 145.3, "ωB97M-V in C-PCM": 132.3}, {"member": "HF with H₃O⁺", "note": "Direct. Its zero leaves out the coming together of HF and H₃O⁺ from a dilute bath, whose free energy is +21 kJ/mol by ωB97M-V at 1 mol/L, from three waters round each.", "ωB97M-V": 143.0, "PBE0-D3(BJ)": 136.9, "r²SCAN-D4": 129.7, "LC-ωPBE-D3(BJ)": 152.0, "ωB97M-V in C-PCM": 160.1}, {"member": "F⁻ with NH₄⁺", "note": "Associative. Its zero leaves out the coming together of F⁻ and NH₄⁺ from a dilute bath, whose free energy is −6 kJ/mol by ωB97M-V at 1 mol/L, from three waters round each.", "ωB97M-V": 146.1, "PBE0-D3(BJ)": 135.1, "r²SCAN-D4": 129.7, "LC-ωPBE-D3(BJ)": 153.8, "ωB97M-V in C-PCM": 143.0}, {"member": "HF₂⁻ with NH₄⁺", "note": "Direct. Its zero leaves out the coming together of HF₂⁻ and NH₄⁺ from a dilute bath, whose free energy is +11 kJ/mol by ωB97M-V at 1 mol/L, from three waters round each.", "ωB97M-V": 125.2, "PBE0-D3(BJ)": 120.2, "r²SCAN-D4": 108.0, "LC-ωPBE-D3(BJ)": 136.1, "ωB97M-V in C-PCM": 133.4}, {"member": "water, helped by H₃PO₄", "note": "Associative.", "ωB97M-V": 161.7, "PBE0-D3(BJ)": 142.1, "r²SCAN-D4": 134.5, "LC-ωPBE-D3(BJ)": 162.6, "ωB97M-V in C-PCM": 172.7}, {"member": "water, helped by NH₃", "note": "Associative.", "ωB97M-V": 115.9, "PBE0-D3(BJ)": 106.4, "r²SCAN-D4": 104.7, "LC-ωPBE-D3(BJ)": 115.2, "ωB97M-V in C-PCM": 129.1}, {"member": "OH⁻ with N(CH₃)₄⁺", "note": "Associative. Its zero leaves out the coming together of C₄H₁₂N⁺ and OH⁻ from a dilute bath, whose free energy is +6 kJ/mol by ωB97M-V at 1 mol/L, from three waters round each.", "ωB97M-V": 70.1, "PBE0-D3(BJ)": 67.1, "r²SCAN-D4": 69.5, "LC-ωPBE-D3(BJ)": 76.9, "ωB97M-V in C-PCM": 72.7}, {"member": "NH₂O⁻", "note": "Associative.", "ωB97M-V": 110.2, "PBE0-D3(BJ)": 107.7, "r²SCAN-D4": 104.7, "LC-ωPBE-D3(BJ)": 120.5, "ωB97M-V in C-PCM": 107.3}, {"member": "H₂O₂, as an oxidant", "note": "Oxidation in several steps.", "ωB97M-V": 145.6, "PBE0-D3(BJ)": 132.9, "LC-ωPBE-D3(BJ)": 167.7, "ωB97M-V in C-PCM": 150.4}, {"member": "HO₂⁻, as an oxidant", "note": "Oxidation in several steps.", "ωB97M-V": 100.3, "PBE0-D3(BJ)": 85.5, "r²SCAN-D4": 51.0, "LC-ωPBE-D3(BJ)": 129.7, "ωB97M-V in C-PCM": 98.0}, {"member": "peracetic acid, as an oxidant", "note": "Oxidation in one step. Its record lists a doubt.", "ωB97M-V": 138.6, "PBE0-D3(BJ)": 104.9, "r²SCAN-D4": 70.3, "LC-ωPBE-D3(BJ)": 156.8, "ωB97M-V in C-PCM": 146.4}, {"member": "H₂O₂ with HF, as an oxidant", "note": "Oxidation in one step. Its zero leaves out the coming together of HF and H₂O₂ from a dilute bath, whose free energy is +10 kJ/mol by ωB97M-V at 1 mol/L, from three waters round each.", "ωB97M-V": 144.7, "PBE0-D3(BJ)": 131.4, "r²SCAN-D4": 103.0, "LC-ωPBE-D3(BJ)": 166.7, "ωB97M-V in C-PCM": 150.2}, {"member": "H₂O₂ with F⁻, as an oxidant", "note": "Oxidation in several steps. Its zero leaves out the coming together of F⁻ and H₂O₂ from a dilute bath, whose free energy is −6 kJ/mol by ωB97M-V at 1 mol/L, from three waters round each.", "ωB97M-V": 149.0, "PBE0-D3(BJ)": 130.0, "r²SCAN-D4": 94.0, "LC-ωPBE-D3(BJ)": 176.8, "ωB97M-V in C-PCM": 138.0}, {"member": "H₂O₂ with NH₃, as an oxidant", "note": "Oxidation in several steps. Its zero leaves out the coming together of NH₃ and H₂O₂ from a dilute bath, whose free energy is +3 kJ/mol by ωB97M-V at 1 mol/L, from three waters round each.", "ωB97M-V": 117.9, "PBE0-D3(BJ)": 100.1, "r²SCAN-D4": 66.7, "LC-ωPBE-D3(BJ)": 142.9, "ωB97M-V in C-PCM": 124.6}, {"member": "H₂O₂ with HCl, as an oxidant", "note": "Oxidation in one step. Its zero leaves out the coming together of Cl⁻, H₃O⁺ and H₂O₂ from a dilute bath, whose free energy is +42 kJ/mol by ωB97M-V at 1 mol/L, from three waters round each. Its record lists a doubt.", "ωB97M-V": 139.8, "PBE0-D3(BJ)": 114.4, "r²SCAN-D4": 81.0, "LC-ωPBE-D3(BJ)": 159.6, "ωB97M-V in C-PCM": 139.1}, {"member": "peracetic acid with HF, as an oxidant", "note": "Oxidation in one step. Its zero leaves out the coming together of C₂H₄O₃ and HF from a dilute bath, whose free energy is +7 kJ/mol by ωB97M-V at 1 mol/L, from three waters round each. Its record lists a doubt.", "ωB97M-V": 134.8, "LC-ωPBE-D3(BJ)": 153.6, "ωB97M-V in C-PCM": 142.6}, {"member": "H₂SO₅, as an oxidant", "note": "Oxidation in one step. Its zero leaves out the coming together of HSO₅⁻ and H₃O⁺ from a dilute bath, whose free energy is +20 kJ/mol by ωB97M-V at 1 mol/L, from three waters round each. Its record lists a doubt.", "ωB97M-V": 136.8, "PBE0-D3(BJ)": 100.8, "r²SCAN-D4": 67.7, "LC-ωPBE-D3(BJ)": 150.5, "ωB97M-V in C-PCM": 145.1}, {"member": "ClO⁻, as an oxidant", "note": "Oxidation in several steps.", "ωB97M-V": 94.0, "PBE0-D3(BJ)": 76.4, "LC-ωPBE-D3(BJ)": 122.9, "ωB97M-V in C-PCM": 93.2}]}, {"quantity": "the path's highest free energy above the separate reactants at 25 °C, in kJ/mol", "methods_and_checks": ["Each cluster is a free molecule, whose name gives the bond that breaks after a dash, or as atoms 1 and 2 of its SMILES, and one step's rate isn't a film's etch rate. The functionals' values are def2-TZVPD single points by PySCF 2.15.1, in SMD water unless another continuum is named, on B3LYP-D4's structures, which a learned potential proposed, and with B3LYP-D4's vibrations. Any CCSD(T) is Psi4 1.11's DLPNO, with MP2's correction to the basis limit and ωB97M-V's solvation. The separate reactants are the cluster alone, and the etchant with its waters, each at 1 mol/L but for water, which is pure. Every method's barrier is along the path whose top is the lowest found by ωB97M-V, though it may start from a minimum beside that path, and every method's highest free energy is on that same path, which needn't be the lowest by the other methods. These calculations missed their check against measurements. ωB97M-V's barriers are 13 kJ/mol (17%) off on average for molecules in water, and order 49 of 53 clearly different pairs rightly, but its differences are about as far off as the measured ones are large. Against films' etch rates it's 27 kJ/mol (30%) off for Si, Ge and their compounds, and 44 (54%) too low for metals' oxides. It orders only 24 of 35 clear pairs of films rightly, and wrongly makes nitride faster than silica in dilute HF, and Ge slower than Si in H₂O₂.", {"for": ["OH⁻", "H₃O⁺ (hydrolysis)", "water, helped by H₃PO₄", "water, helped by NH₃", "OH⁻ with N(CH₃)₄⁺"], "about": "Water's own path also runs in such a bath, so a barrier above water's doesn't mean that this etchant slows the step."}, {"for": ["H₃O⁺ (hydrolysis)"], "about": "H₃O⁺ has to stay beside the bond, and one of its own few waters attacks, so its barrier is probably higher than in a bath. "}, {"for": ["HF with H₃O⁺", "F⁻ with NH₄⁺", "HF₂⁻ with NH₄⁺", "OH⁻ with N(CH₃)₄⁺", "H₂O₂ with HF, as an oxidant", "H₂O₂ with F⁻, as an oxidant", "H₂O₂ with NH₃, as an oxidant", "H₂O₂ with HCl, as an oxidant", "peracetic acid with HF, as an oxidant", "H₂SO₅, as an oxidant"], "about": "The etchant's parts start together, and the cost of bringing them together from a dilute bath is left out."}, {"for": ["H₂O₂, as an oxidant", "HO₂⁻, as an oxidant", "peracetic acid, as an oxidant", "H₂O₂ with HF, as an oxidant", "H₂O₂ with F⁻, as an oxidant", "H₂O₂ with NH₃, as an oxidant", "H₂O₂ with HCl, as an oxidant", "peracetic acid with HF, as an oxidant", "H₂SO₅, as an oxidant"], "about": "In our oxidations by peroxides, ωB97M-V is on average 14 kJ/mol (about 12% of the barrier) above CCSD(T) at 100 highest saddles whose O–O is over 1.7 Å, by up to 49, but on average level with it at 292 shorter ones. So a barrier with a long O–O is probably too high, and its choice between two mechanisms with unlike O–O lengths is unreliable."}, {"for": ["H₂O₂, as an oxidant", "HO₂⁻, as an oxidant", "peracetic acid, as an oxidant", "H₂O₂ with HF, as an oxidant", "H₂O₂ with F⁻, as an oxidant", "H₂O₂ with NH₃, as an oxidant", "H₂O₂ with HCl, as an oxidant", "peracetic acid with HF, as an oxidant", "H₂SO₅, as an oxidant", "ClO⁻, as an oxidant"], "about": "The products' complex is the lowest oxidised form that was found, which may lie further steps beyond the last saddle."}, {"for": ["ClO⁻, as an oxidant"], "about": "The search sought only the transfer of the oxidant's O, and not of its Cl, which may be much faster."}], "members": [{"member": "water", "ωB97M-V": 148.5, "PBE0-D3(BJ)": 135.1, "r²SCAN-D4": 125.1, "LC-ωPBE-D3(BJ)": 152.5, "ωB97M-V in C-PCM": 157.9}, {"member": "OH⁻", "ωB97M-V": 98.5, "PBE0-D3(BJ)": 93.0, "r²SCAN-D4": 80.8, "LC-ωPBE-D3(BJ)": 107.8, "ωB97M-V in C-PCM": 90.7}, {"member": "H₃O⁺ (hydrolysis)", "ωB97M-V": 188.9, "PBE0-D3(BJ)": 174.2, "r²SCAN-D4": 165.0, "LC-ωPBE-D3(BJ)": 192.1, "ωB97M-V in C-PCM": 197.2}, {"member": "HF", "ωB97M-V": 127.8, "PBE0-D3(BJ)": 119.7, "r²SCAN-D4": 107.4, "LC-ωPBE-D3(BJ)": 136.5, "ωB97M-V in C-PCM": 135.3}, {"member": "F⁻", "ωB97M-V": 137.5, "PBE0-D3(BJ)": 139.3, "r²SCAN-D4": 130.1, "LC-ωPBE-D3(BJ)": 147.8, "ωB97M-V in C-PCM": 141.2}, {"member": "HF₂⁻", "ωB97M-V": 133.3, "PBE0-D3(BJ)": 127.5, "r²SCAN-D4": 114.2, "LC-ωPBE-D3(BJ)": 145.3, "ωB97M-V in C-PCM": 132.3}, {"member": "HF with H₃O⁺", "ωB97M-V": 143.0, "PBE0-D3(BJ)": 136.9, "r²SCAN-D4": 129.7, "LC-ωPBE-D3(BJ)": 152.0, "ωB97M-V in C-PCM": 160.1}, {"member": "F⁻ with NH₄⁺", "ωB97M-V": 146.1, "PBE0-D3(BJ)": 135.1, "r²SCAN-D4": 129.7, "LC-ωPBE-D3(BJ)": 153.8, "ωB97M-V in C-PCM": 143.0}, {"member": "HF₂⁻ with NH₄⁺", "ωB97M-V": 125.2, "PBE0-D3(BJ)": 120.2, "r²SCAN-D4": 108.0, "LC-ωPBE-D3(BJ)": 136.1, "ωB97M-V in C-PCM": 133.4}, {"member": "water, helped by H₃PO₄", "ωB97M-V": 161.7, "PBE0-D3(BJ)": 142.1, "r²SCAN-D4": 134.5, "LC-ωPBE-D3(BJ)": 162.6, "ωB97M-V in C-PCM": 172.7}, {"member": "water, helped by NH₃", "ωB97M-V": 115.9, "PBE0-D3(BJ)": 106.4, "r²SCAN-D4": 104.7, "LC-ωPBE-D3(BJ)": 115.2, "ωB97M-V in C-PCM": 129.1}, {"member": "OH⁻ with N(CH₃)₄⁺", "ωB97M-V": 70.1, "PBE0-D3(BJ)": 67.1, "r²SCAN-D4": 69.5, "LC-ωPBE-D3(BJ)": 76.9, "ωB97M-V in C-PCM": 72.7}, {"member": "NH₂O⁻", "ωB97M-V": 110.2, "PBE0-D3(BJ)": 107.7, "r²SCAN-D4": 104.7, "LC-ωPBE-D3(BJ)": 120.5, "ωB97M-V in C-PCM": 107.3}, {"member": "H₂O₂, as an oxidant", "ωB97M-V": 145.6, "PBE0-D3(BJ)": 132.9, "LC-ωPBE-D3(BJ)": 167.7, "ωB97M-V in C-PCM": 150.4}, {"member": "HO₂⁻, as an oxidant", "ωB97M-V": 100.3, "PBE0-D3(BJ)": 85.5, "r²SCAN-D4": 51.0, "LC-ωPBE-D3(BJ)": 129.7, "ωB97M-V in C-PCM": 98.0}, {"member": "peracetic acid, as an oxidant", "ωB97M-V": 138.6, "PBE0-D3(BJ)": 104.9, "r²SCAN-D4": 70.3, "LC-ωPBE-D3(BJ)": 156.8, "ωB97M-V in C-PCM": 146.4}, {"member": "H₂O₂ with HF, as an oxidant", "ωB97M-V": 144.7, "PBE0-D3(BJ)": 131.4, "r²SCAN-D4": 103.0, "LC-ωPBE-D3(BJ)": 166.7, "ωB97M-V in C-PCM": 150.2}, {"member": "H₂O₂ with F⁻, as an oxidant", "ωB97M-V": 149.0, "PBE0-D3(BJ)": 130.0, "r²SCAN-D4": 94.0, "LC-ωPBE-D3(BJ)": 176.8, "ωB97M-V in C-PCM": 138.0}, {"member": "H₂O₂ with NH₃, as an oxidant", "ωB97M-V": 117.9, "PBE0-D3(BJ)": 100.1, "r²SCAN-D4": 66.7, "LC-ωPBE-D3(BJ)": 142.9, "ωB97M-V in C-PCM": 124.6}, {"member": "H₂O₂ with HCl, as an oxidant", "ωB97M-V": 139.8, "PBE0-D3(BJ)": 114.4, "r²SCAN-D4": 81.0, "LC-ωPBE-D3(BJ)": 159.6, "ωB97M-V in C-PCM": 139.1}, {"member": "peracetic acid with HF, as an oxidant", "ωB97M-V": 134.8, "LC-ωPBE-D3(BJ)": 153.6, "ωB97M-V in C-PCM": 142.6}, {"member": "H₂SO₅, as an oxidant", "ωB97M-V": 136.8, "PBE0-D3(BJ)": 100.8, "r²SCAN-D4": 67.7, "LC-ωPBE-D3(BJ)": 150.5, "ωB97M-V in C-PCM": 145.1}, {"member": "ClO⁻, as an oxidant", "ωB97M-V": 94.0, "PBE0-D3(BJ)": 76.4, "LC-ωPBE-D3(BJ)": 122.9, "ωB97M-V in C-PCM": 93.2}]}, {"quantity": "the free energy of the whole reaction with the neutral reagent, between separate molecules with no explicit water at 25 °C, in kJ/mol", "methods_and_checks": ["Each cluster is a free molecule, whose name gives the bond that breaks after a dash, or as atoms 1 and 2 of its SMILES, and one step's rate isn't a film's etch rate. The functionals' values are def2-TZVPD single points by PySCF 2.15.1, in SMD water unless another continuum is named, on B3LYP-D4's structures, which a learned potential proposed, and with B3LYP-D4's vibrations. Any CCSD(T) is Psi4 1.11's DLPNO, with MP2's correction to the basis limit and ωB97M-V's solvation. The separate reactants are the cluster alone, and the etchant with its waters, each at 1 mol/L but for water, which is pure.", "Against eight measured equilibria, ωB97M-V's net reactions are 28 kJ/mol (109%) too favourable for the four in which HF replaces a borate's OH, and 6 (47%) off on average for the rest.", {"for": ["HF"], "about": "Against the NBS tables (Wagman et al., J. Phys. Chem. Ref. Data 11, Suppl. 2, 1982), ωB97M-V in SMD hydrates a lone HF 14 kJ/mol (43%) too weakly, and a water 4 kJ/mol (16%) too strongly, which by itself makes the side with HF too high."}], "members": [{"member": "water", "ωB97M-V": -37.4, "PBE0-D3(BJ)": -30.8, "r²SCAN-D4": -42.5, "LC-ωPBE-D3(BJ)": -33.0, "CCSD(T)": -34.0, "ωB97M-V in C-PCM": -44.7}, {"member": "HF", "ωB97M-V": -69.2, "PBE0-D3(BJ)": -60.0, "r²SCAN-D4": -75.1, "LC-ωPBE-D3(BJ)": -63.1, "CCSD(T)": -64.7, "ωB97M-V in C-PCM": -73.7}, {"member": "H₂O₂, as an oxidant", "ωB97M-V": -394.9, "PBE0-D3(BJ)": -389.1, "r²SCAN-D4": -391.7, "LC-ωPBE-D3(BJ)": -395.0, "CCSD(T)": -404.4, "ωB97M-V in C-PCM": -392.3}, {"member": "peracetic acid, as an oxidant", "ωB97M-V": -398.3, "PBE0-D3(BJ)": -390.1, "r²SCAN-D4": -385.6, "LC-ωPBE-D3(BJ)": -399.4, "CCSD(T)": -405.0, "ωB97M-V in C-PCM": -393.7}, {"member": "H₂SO₅, as an oxidant", "ωB97M-V": -417.1, "PBE0-D3(BJ)": -411.1, "r²SCAN-D4": -406.3, "LC-ωPBE-D3(BJ)": -420.7, "CCSD(T)": -424.2, "ωB97M-V in C-PCM": -413.5}], "agreement": {"margin": 4.0, "all methods": {"on_each_member's_sign": {"agree": 5, "disagree": 0}, "on_each_pair's_order": {"agree": 9, "disagree": 1}}, "PBE0-D3(BJ) against ωB97M-V": {"on_each_member's_sign": {"agree": 5, "disagree": 0}, "on_each_pair's_order": {"agree": 9, "disagree": 0, "too_close_to_tell": 1}, "mean_difference": 7.16, "mean_absolute_difference_as_percent_of_the_mean_size": 2.7, "mean_absolute_difference_in_changes_between_members_as_percent_of_their_mean_size": 0.8}, "r²SCAN-D4 against ωB97M-V": {"on_each_member's_sign": {"agree": 5, "disagree": 0}, "on_each_pair's_order": {"agree": 9, "disagree": 0, "too_close_to_tell": 1}, "mean_difference": 3.14, "mean_absolute_difference_as_percent_of_the_mean_size": 2.9, "mean_absolute_difference_in_changes_between_members_as_percent_of_their_mean_size": 4.9}, "LC-ωPBE-D3(BJ) against ωB97M-V": {"on_each_member's_sign": {"agree": 5, "disagree": 0}, "on_each_pair's_order": {"agree": 9, "disagree": 0, "too_close_to_tell": 1}, "mean_difference": 1.14, "mean_absolute_difference_as_percent_of_the_mean_size": 1.2, "mean_absolute_difference_in_changes_between_members_as_percent_of_their_mean_size": 2.3}, "CCSD(T) against ωB97M-V": {"on_each_member's_sign": {"agree": 5, "disagree": 0}, "on_each_pair's_order": {"agree": 9, "disagree": 0, "too_close_to_tell": 1}, "mean_difference": -3.08, "mean_absolute_difference_as_percent_of_the_mean_size": 2.4, "mean_absolute_difference_in_changes_between_members_as_percent_of_their_mean_size": 3.5}, "ωB97M-V in C-PCM against ωB97M-V": {"on_each_member's_sign": {"agree": 5, "disagree": 0}, "on_each_pair's_order": {"agree": 9, "disagree": 0, "too_close_to_tell": 1}, "mean_difference": -0.2, "mean_absolute_difference_as_percent_of_the_mean_size": 1.7, "mean_absolute_difference_in_changes_between_members_as_percent_of_their_mean_size": 2.9}}}]}